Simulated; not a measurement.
{"series": "GaN with n Y on cation sites, in a cell of 48 formula units, as a film at -3% strain", "what_changes": "the number n", "about": "These values are gathered from the members' own records, and the series may have further members that aren't given here. A pair of members is compared in the methods that have both. The methods disagree on it if two put it in opposite orders, each by more than any stated margin, and it's otherwise too close to tell if one is within that margin. Signs are counted likewise. A percentage is null where the mean size is within the margin. Agreement between methods doesn't show that they're right.", "quantities": [{"quantity": "the wurtzite phase's gap, in eV", "methods_and_checks": ["DFT, from structures that the learned potential PET-MAD proposed. Each semilocal functional has its own relaxations, and any other method is a single point on those of r²SCAN+rVV10. A film is a bulk cell, strained from its own composition's stress-free wurtzite phase. The gap counts a defect's level. The nearest checks against measurements follow. The HSE06 gap, against AlScN, AlBN, AlYN and ZnMgO films: 12% off on 13 values (mark 10%); the changes are 39% off; 7 of 8 go the right way. This missed our marks."], "members": [{"member": "n = 0 (Ga48N48)", "r²SCAN+rVV10": 2.44, "r²SCAN": 2.45, "PBEsol": 1.95, "LDA": 2.18, "HSE06": 3.37, "G₀W₀@r²SCAN": 3.74}, {"member": "n = 4 (Ga44Y4N48)", "r²SCAN+rVV10": 2.45, "r²SCAN": 2.45, "PBEsol": 1.98, "LDA": 2.19, "HSE06": 3.33}, {"member": "n = 8 (Ga40Y8N48)", "r²SCAN+rVV10": 2.37, "r²SCAN": 2.39, "PBEsol": 1.92, "LDA": 2.09, "HSE06": 3.28}, {"member": "n = 16 (Ga32Y16N48)", "r²SCAN+rVV10": 2.29, "r²SCAN": 2.31, "PBEsol": 1.89, "LDA": 2.02, "HSE06": 3.11}], "agreement": {"margin": 0.03, "all methods": {"on_each_member's_sign": {"agree": 4, "disagree": 0}, "on_each_pair's_order": {"agree": 3, "disagree": 0, "too_close_to_tell": 3}}, "r²SCAN against r²SCAN+rVV10": {"on_each_member's_sign": {"agree": 4, "disagree": 0}, "on_each_pair's_order": {"agree": 5, "disagree": 0, "too_close_to_tell": 1}, "mean_difference": 0.0125, "mean_absolute_difference_as_percent_of_the_mean_size": 0.5, "mean_absolute_difference_in_changes_between_members_as_percent_of_their_mean_size": 12.7}, "PBEsol against r²SCAN+rVV10": {"on_each_member's_sign": {"agree": 4, "disagree": 0}, "on_each_pair's_order": {"agree": 3, "disagree": 0, "too_close_to_tell": 3}, "mean_difference": -0.453, "mean_absolute_difference_as_percent_of_the_mean_size": 19.0, "mean_absolute_difference_in_changes_between_members_as_percent_of_their_mean_size": 52.7}, "LDA against r²SCAN+rVV10": {"on_each_member's_sign": {"agree": 4, "disagree": 0}, "on_each_pair's_order": {"agree": 5, "disagree": 0, "too_close_to_tell": 1}, "mean_difference": -0.268, "mean_absolute_difference_as_percent_of_the_mean_size": 11.2, "mean_absolute_difference_in_changes_between_members_as_percent_of_their_mean_size": 12.7}, "HSE06 against r²SCAN+rVV10": {"on_each_member's_sign": {"agree": 4, "disagree": 0}, "on_each_pair's_order": {"agree": 5, "disagree": 0, "too_close_to_tell": 1}, "mean_difference": 0.885, "mean_absolute_difference_as_percent_of_the_mean_size": 37.1, "mean_absolute_difference_in_changes_between_members_as_percent_of_their_mean_size": 65.5}}}, {"quantity": "the barrier to uniform reversal by the layered hexagonal structure, in meV per formula unit", "methods_and_checks": ["DFT, from structures that the learned potential PET-MAD proposed. Each semilocal functional has its own relaxations, and any other method is a single point on those of r²SCAN+rVV10. A film is a bulk cell, strained from its own composition's stress-free wurtzite phase. A barrier is its top over the starting state, so it leaves out the larger climb from any lower structure on the way. Barriers have no measured values. The nearest checks against measurements follow, for r²SCAN+rVV10. The steepest slope of a uniform reversal's energy against its polarisation, in stress-free cells, against alloy films' coercive fields: 4.0 times as large on 9 values (mark 50%). This missed our marks. In clamped AlScN it's 6 times. Films switch by nuclei and moving walls. That slope's relative changes, against those of coercive fields: the changes are 39% off; 12 of 14 go the right way. This met our marks."], "members": [{"member": "n = 0 (Ga48N48)", "note": "Its own record lists a doubt. The single point of the top of the route by the layered hexagonal structure gave no value in RPA.", "r²SCAN+rVV10": 720.8, "r²SCAN": 693.8, "PBEsol": 677.0, "LDA": 717.5, "HSE06": 696.8}, {"member": "n = 4 (Ga44Y4N48)", "r²SCAN+rVV10": 620.4, "r²SCAN": 584.9, "PBEsol": 584.0, "LDA": 619.5, "HSE06": 599.3}, {"member": "n = 8 (Ga40Y8N48)", "r²SCAN+rVV10": 551.1, "r²SCAN": 531.0, "PBEsol": 520.5, "LDA": 548.5, "HSE06": 539.1}, {"member": "n = 16 (Ga32Y16N48)", "r²SCAN+rVV10": 433.6, "r²SCAN": 415.3, "PBEsol": 410.0, "LDA": 434.3, "HSE06": 420.9}], "agreement": {"margin": 2.0, "all methods": {"on_each_member's_sign": {"agree": 4, "disagree": 0}, "on_each_pair's_order": {"agree": 6, "disagree": 0}}, "r²SCAN against r²SCAN+rVV10": {"on_each_member's_sign": {"agree": 4, "disagree": 0}, "on_each_pair's_order": {"agree": 6, "disagree": 0}, "mean_difference": -25.2, "mean_absolute_difference_as_percent_of_the_mean_size": 4.3, "mean_absolute_difference_in_changes_between_members_as_percent_of_their_mean_size": 6.3}, "PBEsol against r²SCAN+rVV10": {"on_each_member's_sign": {"agree": 4, "disagree": 0}, "on_each_pair's_order": {"agree": 6, "disagree": 0}, "mean_difference": -33.6, "mean_absolute_difference_as_percent_of_the_mean_size": 5.8, "mean_absolute_difference_in_changes_between_members_as_percent_of_their_mean_size": 7.1}, "LDA against r²SCAN+rVV10": {"on_each_member's_sign": {"agree": 4, "disagree": 0}, "on_each_pair's_order": {"agree": 6, "disagree": 0}, "mean_difference": -1.52, "mean_absolute_difference_as_percent_of_the_mean_size": 0.3, "mean_absolute_difference_in_changes_between_members_as_percent_of_their_mean_size": 1.5}, "HSE06 against r²SCAN+rVV10": {"on_each_member's_sign": {"agree": 4, "disagree": 0}, "on_each_pair's_order": {"agree": 6, "disagree": 0}, "mean_difference": -17.5, "mean_absolute_difference_as_percent_of_the_mean_size": 3.0, "mean_absolute_difference_in_changes_between_members_as_percent_of_their_mean_size": 4.8}}}, {"quantity": "the barrier on the lowest free path found, in meV per formula unit", "methods_and_checks": ["DFT, from structures that the learned potential PET-MAD proposed. Each semilocal functional has its own relaxations, and any other method is a single point on those of r²SCAN+rVV10. A film is a bulk cell, strained from its own composition's stress-free wurtzite phase. A barrier is its top over the starting state, so it leaves out the larger climb from any lower structure on the way. On a free path the rows of atoms needn't reverse in step, so its barrier depends on the cell's size. The main method is r²SCAN+rVV10. The other methods have only the saddle that is highest in the main one. Barriers have no measured values. The nearest checks against measurements follow, for r²SCAN+rVV10. The steepest slope of a uniform reversal's energy against its polarisation, in stress-free cells, against alloy films' coercive fields: 4.0 times as large on 9 values (mark 50%). This missed our marks. In clamped AlScN it's 6 times. Films switch by nuclei and moving walls. That slope's relative changes, against those of coercive fields: the changes are 39% off; 12 of 14 go the right way. This met our marks."], "members": [{"member": "n = 0 (Ga48N48)", "r²SCAN+rVV10": 148.2, "r²SCAN": 140.0, "PBEsol": 139.1, "LDA": 149.0, "HSE06": 137.2}, {"member": "n = 4 (Ga44Y4N48)", "r²SCAN+rVV10": 108.9, "r²SCAN": 102.3, "PBEsol": 102.5, "LDA": 110.0, "HSE06": 99.6}, {"member": "n = 8 (Ga40Y8N48)", "r²SCAN+rVV10": 99.0, "r²SCAN": 92.8, "PBEsol": 93.1, "LDA": 100.0, "HSE06": 90.4}, {"member": "n = 16 (Ga32Y16N48)", "r²SCAN+rVV10": 51.3, "r²SCAN": 42.6, "PBEsol": 48.0, "LDA": 54.5, "HSE06": 37.1}], "agreement": {"margin": 2.0, "all methods": {"on_each_member's_sign": {"agree": 4, "disagree": 0}, "on_each_pair's_order": {"agree": 6, "disagree": 0}}, "r²SCAN against r²SCAN+rVV10": {"on_each_member's_sign": {"agree": 4, "disagree": 0}, "on_each_pair's_order": {"agree": 6, "disagree": 0}, "mean_difference": -7.42, "mean_absolute_difference_as_percent_of_the_mean_size": 7.3, "mean_absolute_difference_in_changes_between_members_as_percent_of_their_mean_size": 3.0}, "PBEsol against r²SCAN+rVV10": {"on_each_member's_sign": {"agree": 4, "disagree": 0}, "on_each_pair's_order": {"agree": 6, "disagree": 0}, "mean_difference": -6.18, "mean_absolute_difference_as_percent_of_the_mean_size": 6.1, "mean_absolute_difference_in_changes_between_members_as_percent_of_their_mean_size": 6.0}, "LDA against r²SCAN+rVV10": {"on_each_member's_sign": {"agree": 4, "disagree": 0}, "on_each_pair's_order": {"agree": 6, "disagree": 0}, "mean_difference": 1.53, "mean_absolute_difference_as_percent_of_the_mean_size": 1.5, "mean_absolute_difference_in_changes_between_members_as_percent_of_their_mean_size": 2.4}, "HSE06 against r²SCAN+rVV10": {"on_each_member's_sign": {"agree": 4, "disagree": 0}, "on_each_pair's_order": {"agree": 6, "disagree": 0}, "mean_difference": -10.8, "mean_absolute_difference_as_percent_of_the_mean_size": 10.6, "mean_absolute_difference_in_changes_between_members_as_percent_of_their_mean_size": 6.2}}}, {"quantity": "the polarisation that reverses by the layered hexagonal structure, in μC/cm²", "methods_and_checks": ["DFT, from structures that the learned potential PET-MAD proposed. Each semilocal functional has its own relaxations, and any other method is a single point on those of r²SCAN+rVV10. A film is a bulk cell, strained from its own composition's stress-free wurtzite phase. The nearest checks against measurements follow, for r²SCAN+rVV10. The polarisation, against the remanent one of AlScN, AlBN, AlYN, AlGdN, GaScN and ZnMgO films: 7% off on 15 values (mark 10%); the changes are 37% off; 6 of 6 go the right way. This met our marks."], "members": [{"member": "n = 0 (Ga48N48)", "r²SCAN+rVV10": 147.3, "r²SCAN": 146.3, "PBEsol": 146.5, "LDA": 150.0}, {"member": "n = 4 (Ga44Y4N48)", "r²SCAN+rVV10": 141.0, "r²SCAN": 140.0, "PBEsol": 140.6, "LDA": 143.7}, {"member": "n = 8 (Ga40Y8N48)", "r²SCAN+rVV10": 135.1, "r²SCAN": 134.2, "PBEsol": 134.8, "LDA": 137.7}, {"member": "n = 16 (Ga32Y16N48)", "r²SCAN+rVV10": 122.1, "r²SCAN": 121.5, "PBEsol": 122.0, "LDA": 124.5}], "agreement": {"margin": 0.3, "all methods": {"on_each_member's_sign": {"agree": 4, "disagree": 0}, "on_each_pair's_order": {"agree": 6, "disagree": 0}}, "r²SCAN against r²SCAN+rVV10": {"on_each_member's_sign": {"agree": 4, "disagree": 0}, "on_each_pair's_order": {"agree": 6, "disagree": 0}, "mean_difference": -0.875, "mean_absolute_difference_as_percent_of_the_mean_size": 0.6, "mean_absolute_difference_in_changes_between_members_as_percent_of_their_mean_size": 1.6}, "PBEsol against r²SCAN+rVV10": {"on_each_member's_sign": {"agree": 4, "disagree": 0}, "on_each_pair's_order": {"agree": 6, "disagree": 0}, "mean_difference": -0.4, "mean_absolute_difference_as_percent_of_the_mean_size": 0.3, "mean_absolute_difference_in_changes_between_members_as_percent_of_their_mean_size": 2.7}, "LDA against r²SCAN+rVV10": {"on_each_member's_sign": {"agree": 4, "disagree": 0}, "on_each_pair's_order": {"agree": 6, "disagree": 0}, "mean_difference": 2.6, "mean_absolute_difference_as_percent_of_the_mean_size": 1.9, "mean_absolute_difference_in_changes_between_members_as_percent_of_their_mean_size": 1.2}}}]}